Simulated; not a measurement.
{"formula": "Co5Rh", "space_group": "C2/m", "property": "Bader charges", "method": {"name": "r²SCAN, with Bader's analysis of the density", "program": "our DFT code", "known_error": "In our tests on over 100 crystals, our DFT code's and VASP's mean charges of an element differed by 0.01 e in the median, and by about 0.3 e at most, in perchlorates, where our DFT code's match a calculation with all the electrons."}, "notes": ["Sites are numbered by element in the order of the structure's list, and are given only where an element's atoms differ by 0.05 e or more.", "A Bader charge is not an oxidation state: in a salt it's usually smaller, and in an alloy it also counts how the atoms share the space.", "Our own script averages the atoms' charges, and gives any maximum of the density on a bond between two like atoms of a non-metal or metalloid to those atoms.", "Electrons between the atoms, as in an electride, count as an atom's unless the density has a maximum there.", "The remaining notes are on the crystal's structure and ground state.", "r²SCAN puts the magnetic metals Cr, Fe and Co too low in energy beside many of their compounds, so one that has been made can seem unstable, most of all where that element is among its competing phases.", "r²SCAN can give a metal moments that are too large, or that the real one lacks, and can choose the wrong order."], "caution": "The crystal's structure or ground state is in some doubt; see the notes after the results.", "structure": {"cell": {"a": 9.033, "b": 2.826, "c": 5.759, "beta": 108.52}, "sites": [["Co", "2a", 0, 0, 0], ["Co", "4i", 0.3229, 0, 0.6732], ["Co", "4i", 0.3311, 0, 0.1522], ["Rh", "2c", 0, 0, 0.5]], "relaxed_in": "r²SCAN", "starting_structure": "a calculated one from the Alexandria database"}, "values": {"mean_charges_e": {"Co": 0.11, "Rh": -0.53}, "charges_of_unlike_sites_e": {"Co1": 0.07, "Co2": 0.14, "Co3": 0.09}, "mean_basin_volumes_Å3": {"Co": 10.9, "Rh": 15.3}}, "ground_state": {"method": "r²SCAN", "program": "our DFT code", "energy_above_hull_meV_per_atom": 10, "magnetic_order": "ferromagnetic"}, "notes_on_the_results": {"notes": ["The remaining notes are on the crystal's structure and ground state.", "The crystal's relaxation began in space group Cm with 6 atoms in the primitive cell, and ended within 0.03 Å of the higher symmetry of space group C2/m.", "The ground state leaves out spin–orbit coupling, which is strong on Rh, and can change or remove the moments, and with them the order and any gap."]}, "run_times": {"this_property": ["Our DFT code, r²SCAN single point with Bader charges (6 atoms, 1,152 k-points, spin-polarised): 43 s on 16 vCPUs (AMD EPYC)."]}}